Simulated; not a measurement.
{"formula": "SrAlCr2O8", "space_group": "Cm", "property": "orbital make-up of the electronic states", "method": {"name": "r²SCAN+U (U = 1 eV on Cr), with Löwdin's projections of the states", "program": "our DFT code", "known_error": "In our tests on eleven compounds of Cr to Ni, VASP's U, which acts on other orbitals than our DFT code's, gave the d states 1 to 9 points more of the valence edge, in one made the lowest empty state another band's, and moved the d states' centre up by up to 0.4 eV and the anion's p down by up to 0.6 in the five where those were compared, while another choice of orbitals often changes a share by 10 to 60% of itself."}, "notes": ["Our DFT code projects the states on free atoms' orbitals, made orthogonal by Löwdin's method, and our own script averages over energy, so counts and shares are approximate.", "A shell's centre is the mean energy of the middle 80% of its filled states, over all its element's atoms, and its marks are the means around their 10% and 90% points. Its count includes its share of the bonds, so a formally empty shell has one too.", "What a shell has below the lowest energy that is counted, as in the 2s bands of N, O and F, is left out, so its count can be short.", "Energies are from the Fermi level, and states are counted down to −12 eV. A shell may have gaps between its marks, so its centre is a mean and needn't be a level. Weight in a distant band can pull a mark far out, and the centre too.", "The U lowers the filled states of the shell that it acts on and raises the empty ones, so these figures depend on its size.", "Densities of states are of both spins, and are converged to about 5%, except beside narrow peaks and in dips. Those at the Fermi level are averaged over about 0.1 eV, so beside a steep edge they take in its tail.", "The rest of the states lies in shells that aren't named, such as most elements' outer s, or in no orbital, as between the atoms. Most metals' empty p shells aren't projected on, so their neighbours' counts and shares take in part of that weight.", "The empty d shell of Sr is projected on for the shares, and not for the counts.", "The d shell of Sr is wide enough to take in part of the neighbours' states, so its weight at the Fermi level can be too high.", "The remaining notes are on the crystal's structure and ground state.", "r²SCAN+U can choose the wrong magnetic order, or give one to a crystal that really has none."], "caution": "The crystal's structure or ground state is in some doubt; see the notes after the results.", "values": {"filled_shells": {"Al 3p": {"electrons_per_atom": 0.6, "centre_eV": -6.71, "lower_mark_eV": -7.3, "upper_mark_eV": -4.4}, "Cr 3d": {"electrons_per_atom": 3.9, "centre_eV": -5.78, "lower_mark_eV": -7.1, "upper_mark_eV": -3.0}, "O 2p": {"electrons_per_atom": 4.8, "centre_eV": -4.6, "lower_mark_eV": -6.9, "upper_mark_eV": -2.7}}, "states_at_the_fermi_level_per_eV_per_atom": 0.42, "mean_states_per_eV_per_atom_in_ranges_from_the_fermi_level": {"−1.5 to 0 eV": 0.055, "−0.3 to 0 eV": 0.27, "0 to 0.3 eV": 0.28, "0 to 1.5 eV": 0.3}, "shares_at_the_fermi_level_percent": {"Cr 3d": 50, "O 2p": 42, "Sr 4d": 1, "Al 3p": 1, "the rest": 6}, "states_at_the_fermi_level_per_eV_per_atom_of_its_element": {"Sr 4d": 0.043, "Al 3p": 0.043, "Cr 3d": 1.26, "O 2p": 0.26}}, "structure": {"cell": {"a": 9.202, "b": 5.311, "c": 6.693, "beta": 90.02}, "sites": [["Sr", "2a", 0, 0, 0], ["Al", "2a", 0.0142, 0, 0.5014], ["Cr", "2a", 0.3467, 0, 0.2511], ["Cr", "2a", 0.6795, 0, 0.7507], ["O", "2a", 0.1725, 0, 0.3227], ["O", "2a", 0.3566, 0, 0.0085], ["O", "2a", 0.691, 0, 0.9936], ["O", "2a", 0.8511, 0, 0.6684], ["O", "4b", 0.0909, 0.2403, 0.6772], ["O", "4b", 0.4316, 0.2599, 0.3296]], "relaxed_in": "r²SCAN+U (U = 1 eV on Cr)", "starting_structure": "a calculated one from the Alexandria database"}, "ground_state": {"method": "r²SCAN+U", "program": "our DFT code", "energy_above_hull_meV_per_atom": 98, "magnetic_order": "ferromagnetic"}, "notes_on_the_results": {"notes": ["Within 1.5 eV of the Fermi level the density of states, per eV and atom and averaged over about 0.1 eV, is highest (0.48) at −0.05 eV. It stays above half of that from −0.18 to +0.23 eV. Unaveraged, it is under 0.002, as in a gap or a very light band, from about −2.02 to −0.17 eV.", "The remaining notes are on the crystal's structure and ground state.", "The crystal's relaxation began in space group P-3m1 with 12 atoms in the primitive cell, and didn't keep that symmetry.", "The electrons with a U may settle in several states, and this is the lowest that a search found in this cell.", "The ground state's Fermi level lies about 0.2 eV above a gap of about 1.9 eV, with 1 electron between them for every 12 atoms.", "The crystal comes out as a metal with its U, which suits insulators: a U favours moments, and an order of charges or orbitals that would open a gap can be missed."]}, "run_times": {"this_property": ["Our DFT code, r²SCAN+U single point with density of states, 2 runs (12 atoms, 384 k-points, 1,960-point k-mesh for the density of states, spin-polarised): 2.1 to 2.4 min each on 16 vCPUs (AMD EPYC).", "Of these, the runs added for the analysis of the shells (methods run: r²SCAN+U) used 38 vCPU-minutes.", "Of these, the runs added for the analysis of the Fermi level (methods run: r²SCAN+U) used 34 vCPU-minutes.", "A calculation may also rest on runs that weren't added for it."]}}